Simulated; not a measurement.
{"formula": "GdCoIn5", "space_group": "P4/mmm", "property": "Mössbauer parameters", "of": {"nucleus": "155Gd"}, "method": {"name": "r²SCAN", "program": "dft", "known_error": "In our tests its isomer shifts missed 17 measured ones by 0.02 mm/s on average, of a range of 0.7."}, "notes": ["The parameters are for atoms at rest. Velocities are for the γ ray of 86.5 keV. The coupling is eQVzz, for the ground level's tabulated quadrupole moment Q of +1270 mb (Stone, IAEA, INDC(NDS)-0833, 2021).", "The isomer shift is against a source in SmPd₃, from the density at the nucleus by a straight line that is fitted to the measured shifts of 17 sites. Thirteen of those sites are in closely related silicides, and none is in an oxide. In our tests on three metals, Vzz was 0.4 to 1.6 times the measured one.", "Spin–orbit coupling is left out, which can move the gradients at and beside Gd and In. In our tests it moved some heavy elements' by next to nothing, and Bi's in Bi₂Se₃ by over half.", "The gradients are those of the magnetic state, whose order, uneven filling of the orbitals or slight distortion can give a site a gradient or an asymmetry that the structure's symmetry forbids.", "The remaining notes are on the crystal's structure and ground state.", "r²SCAN puts the magnetic metals Cr, Fe and Co too low in energy beside many of their compounds, so one that has been made can seem unstable, most of all where that element is among its competing phases.", "r²SCAN can choose the wrong magnetic order in a metal."], "structure": {"cell": {"a": 4.556, "c": 7.48}, "sites": [["Gd", "1a", 0, 0, 0], ["Co", "1b", 0, 0, 0.5], ["In", "1c", 0.5, 0.5, 0], ["In", "4i", 0, 0.5, 0.3084]], "relaxed_in": "r²SCAN", "starting_structure": "a calculated one from the Open Quantum Materials Database"}, "values": {"sites": {"Gd": {"isomer_shift_mm_per_s": 0.64, "quadrupole_coupling_mm_per_s": 0.36, "Vzz_1e21_V_per_m2": 0.81, "asymmetry": 0.68, "Vzz_axis": "along c"}}}, "ground_state": {"method": "r²SCAN", "program": "dft", "energy_above_hull_meV_per_atom": 2, "magnetic_order": "antiferromagnetic"}, "notes_on_the_results": {"notes": ["No hyperfine field is given, since in our tests at Eu and Gd its contact part was 3 to 8 times the whole measured field."]}, "run_times": {"this_property": ["r²SCAN single point with electric field gradients, 2 runs (14 atoms, spin-polarised): 43 s (280 k-points) and 69 s (600 k-points) on 16 vCPUs (AMD EPYC)."]}}